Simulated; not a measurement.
{"formula": "Na2HgCl4", "space_group": "Cmmm", "property": "refractive index and optical absorption", "method": {"name": "r²SCAN+rVV10 by independent particles, moved to HSE06's gap, without excitons, local fields, phonons or spin–orbit coupling", "program": "dft", "known_error": "In our tests on 54 crystals with direct gaps over 1.2 eV, it missed the refractive index measured below the gap by 3% on average, while Abbe numbers were about a quarter too high, and absorption near the edge was often only half the measured."}, "notes": ["If p, d or f levels of Hg form a band edge, spin–orbit coupling mixes them, which can brighten a weak or forbidden transition, though not one that parity forbids.", "The onsets share the error of HSE06's gap. In our tests on 150 semiconductors to which it gave 1 to 4 eV, HSE06 missed the measured gap by 0.3 eV on average, and was up to about 1 eV too narrow in ionic ones.", "The remaining notes are on the crystal's structure and ground state.", "The gap of a halide in r²SCAN+rVV10 is typically 25 to 35% too narrow, by our tests."], "structure": {"cell": {"a": 7.827, "b": 11.12, "c": 3.923}, "sites": [["Na", "4e", 0.25, 0.25, 0], ["Hg", "2c", 0.5, 0, 0.5], ["Cl", "4g", 0.2629, 0, 0], ["Cl", "4j", 0, 0.2596, 0.5]], "relaxed_in": "r²SCAN+rVV10", "starting_structure": "a calculated one, made by putting other elements into a structure from the Materials Project or the Crystallography Open Database and relaxing it with the learned potential PET-OMat"}, "values": {"refractive_index_at_long_wavelengths": 1.77, "electronic_permittivity": 3.13, "refractive_index_at_589_nm": 1.81, "refractive_index_at_589_nm_by_polarisation": {"along a": 1.79, "along b": 1.81, "along c": 1.82}, "birefringence_at_long_wavelengths": 0.026, "birefringence_at_589_nm": 0.029, "abbe_number": 28, "onset_of_direct_absorption_at_1_per_μm_eV": 4.52, "onset_above_band_gap_eV": 0.78, "onset_of_direct_absorption_at_10_per_μm_eV": 4.85, "direct_absorption_at_589_nm_per_μm": 0, "efficiency_of_an_ideal_solar_cell_0.5_μm_thick_by_direct_absorption_percent": 0.0}, "ground_state": {"method": "r²SCAN+rVV10", "program": "dft", "energy_above_hull_meV_per_atom": 12, "magnetic_order": "none"}, "notes_on_the_results": {"notes": ["Every transition is moved up by 0.86 eV, which makes the least direct gap 3.75 eV, as in HSE06. That is also its band gap, to within 0.02 eV.", "The transition across r²SCAN+rVV10's least direct gap, at Γ, is forbidden or nearly so: its Kane energy 2|p|²/m is under 0.01 eV. The first transition at that point whose mean Kane energy is 1 eV or more lies 0.81 eV higher.", "Direct absorption that is under 1 per μm, but can still matter in a thick piece, begins at the least direct gap of 3.75 eV.", "The polarisations' onsets lie close together: their spread, from where one reaches 1 per μm to where all do, is 0.06 eV.", "Up to 11 eV, the mean ε₂, smoothed by 0.1 eV, has peaks of 3.6 at 5.9 eV, 2.6 at 7.0 eV and 2.9 at 9.0 eV."]}, "run_times": {"this_property": ["HSE06 single point with band energies (7 atoms, 54 k-points, bands at 6 k-points): 29 s on 16 vCPUs (Intel Xeon).", "r²SCAN+rVV10 single point with independent-particle optics (7 atoms, 96 k-points, 24-point k-mesh for the optics, 65 bands, k·p interpolation between the k-points): 77 s on 4 vCPUs (Intel Xeon).", "r²SCAN+rVV10 single point with independent-particle optics (7 atoms, 96 k-points, 1 k-point for the optics, 15 empty bands): 29 s on 4 vCPUs (Intel Xeon).", "Together these used 15 vCPU-minutes."]}}